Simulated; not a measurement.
{"formula": "Sr2Ag3Zn5", "space_group": "P-4m2", "property": "relaxed structure and formation energy", "method": {"name": "r²SCAN", "program": "dft", "known_error": "On alloys and other crystals with few anions or none in our tests, it missed measured formation enthalpies by 0.05 eV per atom and volumes by 1.5% on average. Its competing phases and elements may have used any of our builds. Put on one zero, their energies agreed within 0.13 meV per atom in nine of ten, but about one magnetic run in fifty ended in another state."}, "notes": ["A learned potential took the relaxation's first steps, and DFT finished it. No distortion of lower symmetry was looked for, except any that an order of spins or orbitals brings, so the crystal may be unstable against one.", "The hull is built from a list of measured and predicted phases of these elements, in the same method. Most of those were relaxed by a learned potential and then loosely by DFT, which in a few left the potential's cell as it was.", "In our tests the cohesive energies of 22 transition metals missed by 0.4 eV per atom on average, and a compound carries its elements' errors in proportion.", "The states at the Fermi level are averaged over about 0.1 eV.", "A label such as Ag1 counts that element's sites, in the structure's order.", "The formation energy is relative to fcc Sr (ferromagnetic in r²SCAN, unlike the real metal; the moments lower that metal by about 8 meV per Sr atom), fcc Ag and hcp Zn.", "Our list of phases has no other structure of this formula, so none was compared."], "values": {"formation_energy_eV_per_atom": -0.199, "energy_above_hull_meV_per_atom": 55, "cohesive_energy_eV_per_atom": 2.15, "band_gap_eV": 0.0, "states_at_fermi_level_per_eV_per_atom": 0.43, "unenhanced_sommerfeld_coefficient_mJ_per_K2_per_mol_of_atoms": 1.0, "density_g_per_cm3": 6.45, "volume_Å3_per_atom": 21.27, "magnetic_order": "none", "dimensions_of_bonding": 3, "is_polar": false, "nearest_neighbours_Å": {"Zn–Zn": 2.55, "Ag–Zn": 2.63, "Ag–Ag": 2.73, "Sr–Ag": 3.32}, "neighbours": {"Sr": "6 Ag (4 at 3.32 and 2 at 3.61 Å) and 10 Zn (4 at 3.39, 4 at 3.48 and 2 at 3.61 Å)", "Ag1": "4 Ag at 2.73 Å, 4 Zn at 3.08 Å and 4 Sr at 3.61 Å [distorted cuboctahedron]", "Ag2": "3 Zn (1 at 2.63 and 2 at 2.73 Å), 2 Ag at 2.73 Å and 4 Sr at 3.32 Å", "Zn1": "8 Ag (4 at 2.73 and 4 at 3.08 Å) and 4 Sr at 3.61 Å [distorted cuboctahedron]", "Zn2 and Zn3": "8 Zn (4 at 2.55 and 4 at 3.08 Å) and 4 Sr at 3.48 Å [distorted cuboctahedron]", "Zn4": "4 Zn at 2.55 Å, 1 Ag at 2.63 Å and 4 Sr at 3.39 Å"}, "lowest_mixture_of_other_formulas": [{"formula": "SrAg2", "space_group": "Imma", "share_of_atoms": 0.45, "formation_energy_eV_per_atom": -0.287, "structure_is_from": "the Materials Project"}, {"formula": "Sr4Zn51", "space_group": "R-3", "share_of_atoms": 0.444, "formation_energy_eV_per_atom": -0.219, "structure_is_from": "the Materials Project"}, {"formula": "SrZn5", "space_group": "Pnma", "share_of_atoms": 0.106, "formation_energy_eV_per_atom": -0.26, "structure_is_from": "the Materials Project"}], "energy_above_that_mixture_meV_per_atom": 55}, "structure": {"cell": {"a": 4.36, "c": 11.186}, "sites": [["Sr", "2g", 0, 0.5, 0.2573], ["Ag", "1a", 0, 0, 0], ["Ag", "2g", 0, 0.5, 0.8528], ["Zn", "1b", 0.5, 0.5, 0], ["Zn", "1c", 0.5, 0.5, 0.5], ["Zn", "1d", 0, 0, 0.5], ["Zn", "2g", 0, 0.5, 0.6176]], "relaxed_in": "r²SCAN", "before_relaxation": {"source": "a calculated one from the Alexandria database", "space_group": "P-4m2", "cell": {"a": 4.537, "c": 10.769}, "sites": [["Sr", "2g", 0, 0.5, 0.2538], ["Ag", "1a", 0, 0, 0], ["Ag", "2g", 0, 0.5, 0.8549], ["Zn", "1b", 0.5, 0.5, 0], ["Zn", "1c", 0.5, 0.5, 0.5], ["Zn", "1d", 0, 0, 0.5], ["Zn", "2g", 0, 0.5, 0.6131]]}}, "notes_on_the_results": {"notes": ["No lower state came from starting with parallel spins."]}, "run_times": {"relaxation_and_ground_state": ["The learned potential PET-MAD, first guess at the structure, which DFT may not use (10 atoms): 18 s on 4 vCPUs (AMD EPYC).", "r²SCAN single point, 5 runs (10 atoms): from 15 s (144 k-points, light settings) to 39 s (384 k-points) on 4 vCPUs (Intel Xeon), summing to 2.4 min.", "r²SCAN relaxation (10 atoms, 196 k-points, 6 steps): 25 s on 16 vCPUs (Intel Xeon).", "r²SCAN single point with band energies (10 atoms, 200 k-points, bands at 121 k-points): 28 s on 16 vCPUs (Intel Xeon).", "Together these used 25 vCPU-minutes."]}}